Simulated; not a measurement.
{"property": "XPS core-level shifts at a defect", "host": "Hf₀.₅Zr₀.₅O₂ in hafnia's polar orthorhombic form, with Hf and Zr in alternate (001) planes", "formula": "HfZrO4", "space_group": "Pc", "defect": "La on a site of Zr next to Si on a site of Hf", "symbol": "La_Zr–Si_Hf(-1)", "charge": -1, "series": ["Core-level shifts of Si in Hf₀.₅Zr₀.₅O₂ in hafnia's polar orthorhombic form, with Hf and Zr in alternate (001) planes", "Core-level shifts of the host's atoms around a guest on a site of Zr next to Si on a site of Hf in Hf₀.₅Zr₀.₅O₂ in hafnia's polar orthorhombic form, with Hf and Zr in alternate (001) planes"], "method": "Every value is calculated by DFT, and not measured, in the plane-wave PAW program VASP 6.6.1. The cell has 144 sites, on a lattice from r²SCAN in our DFT code, with one mean-value k-point, a cutoff of 410 eV and the PAW files Hf_sv_GW, La, O, Si_GW and Zr_sv. The start is the lowest state of this charge in an earlier search of many sites, shapes and spins, in r²SCAN and HSE06. Its relaxation is in the meta-GGA r²SCAN, as a closed shell. That state's bonds, charges and core levels are used to choose at most three atoms, within 5.5 Å of the defect. On that structure, r²SCAN, the screened hybrid HSE06 and the GGA PBEsol give each one's binding energy as the difference of two total energies (ΔSCF), without and with a whole core hole. Its electron leaves the cell, the valence electrons relax, and the atoms and the other core electrons are held. The hole has no spin, and there is no spin–orbit coupling. Such an energy holds a constant of the PAW file, so only its shift is given, from a reference in the same supercell. Our own code aligns each cell with the perfect one by its far atoms' core levels, and takes out the potential of a charged defect's images, as Kumagai and Oba's point charges (Phys. Rev. B 89, 195205) in the crystal's calculated static permittivity. Bader charges are from critic2, with the smooth valence density summed in the whole density's basins, so they can differ from all-electron ones. The warm-ups start from neutral atoms' density, which in a charged cell draws a harmless warning from VASP's mixer (BRMIX).", "definitions": "A positive shift is to a higher binding energy. It's that between two peaks of one sample, with one Fermi level, in the limit of few defects. A defect that moves the Fermi level also moves all the peaks together, which isn't counted. A charged defect's own potential is counted, with no screening by free carriers or by a nearby defect of the other sign. The initial-state part is from the Kohn–Sham core level in the ground state, and the screening part is the rest, which is negative where the electrons screen the hole better than at the reference. The final state is the one that an SCF with a closed shell reached, and there are no satellites, widths or intensities. Few atoms lie beside a dilute defect, so a shift doesn't show that its peak could be seen. A small v is a vacancy.", "lab_check": "This method missed its lab check, whose mark was a mean miss of 25%. On 36 shifts of a host's atom with one or two known bonds changed, r²SCAN's mean miss was 0.63 eV, or 56% of the measured shifts' mean size (59% in HSE06 and 52% in PBEsol). Of the 34 that were measured at 0.3 eV or more, it gave 33 the right sign and 1 almost no shift, but it gave the smaller shift of Si–H in silicon the wrong sign. All are lines of O, C, Si, Ge or As, so no metal's line was checked, and none was measured at a lone defect in a bulk crystal. They are of the same bond at a surface, at an interface or in a film, where its strain, screening and charge differ. Our shift was too large in 13 of the 14 where our defect was charged (mostly O–H), and too small in 15 of the 22 where it was neutral. On 6 shifts between two forms of a guest, mostly in heavily doped or implanted samples, r²SCAN's mean miss was 2.55 eV (89%), with every sign right. Most of that miss is from two shifts in SiO₂ between forms of opposite charge, which it made about 2.5 times too large.", "known_error": "In our tests in r²SCAN, a cell about twice as large moved 35 shifts at 16 charged defects by a mean 0.02 eV (1.5% of their mean size) and at most 0.08, and 12 shifts at 6 neutral ones by a mean 0.04 eV (6%) and at most 0.15, at a deep defect in silicon. A cutoff of 600 eV with harder PAW files for the light elements moved 20 shifts by a mean 0.01 eV (0.7%). Like atoms' core levels in the perfect cells differ by up to 0.04 eV, and mostly by under 0.01, so a shift of under 0.1 eV means little. Searching 61 defects again, with three times the random moves, found a lower state at 7 of their 183 stable charges (4%).", "notes": ["La's own line isn't given, as charge that falls into its 4f shell splits that line.", "In our tests on a few gas molecules, the frozen core of this PAW file for Si made Si 2p shifts about 10% larger than all-electron ΔSCF's in PySCF with bonds to F or Cl, and about 20% with bonds to O."], "lines": [{"line": "Si 2p", "atom": "Si2", "which": "the defect's own Si", "neighbours_in_r²SCAN": "4 O at 1.65 to 1.70 Å", "Bader_charge_in_r²SCAN_e": 3.18, "against": "the line of Si_Hf(0) in the same crystal", "shift_eV": {"r²SCAN": -0.42, "HSE06": -0.47, "PBEsol": -0.39}, "agreement_between_methods": "The three methods agree on the sign. They span 0.08 eV, or 19% of their mean size.", "parts_in_r²SCAN_eV": {"initial_state": -0.37, "screening": -0.05}, "alignment_and_images_included_in_r²SCAN_eV": -0.05, "reference_sites_in_r²SCAN": [{"neighbours": "4 O at 1.62 to 1.71 Å and 1 Zr at 2.93 Å", "Bader_charge_e": 3.17}]}, {"line": "O 1s", "atom": "O3", "which": "the O whose bonds the defect changes most, or one of several such, which is on or near a site of its own, 1.7 Å from the nearest part of the defect", "neighbours_in_r²SCAN": "1 Si at 1.65 Å, 1 Zr at 2.19 Å and 1 La at 2.40 Å", "Bader_charge_in_r²SCAN_e": -1.51, "against": "the line of O on the same kind of site in the perfect crystal", "shift_eV": {"r²SCAN": 0.4, "HSE06": 0.39, "PBEsol": 0.36}, "shift_from_the_mean_line_of_all_its_sites_eV": {"r²SCAN": 0.18, "HSE06": 0.15, "PBEsol": 0.14}, "agreement_between_methods": "The three methods agree on the sign. They span 0.04 eV, or 10% of their mean size.", "parts_in_r²SCAN_eV": {"initial_state": -0.04, "screening": 0.44}, "alignment_and_images_included_in_r²SCAN_eV": -0.11, "reference_sites_in_r²SCAN": [{"share": 0.25, "neighbours": "2 Hf at 2.12 to 2.24 Å and 2 Zr at 2.15 to 2.26 Å", "Bader_charge_e": -1.34, "shift_from_the_mean_eV": 0.21}, {"share": 0.25, "neighbours": "2 Hf at 2.13 to 2.25 Å and 2 Zr at 2.13 to 2.26 Å", "Bader_charge_e": -1.34, "shift_from_the_mean_eV": 0.23}, {"share": 0.25, "neighbours": "2 Hf at 2.04 to 2.13 Å and 1 Zr at 2.17 Å", "Bader_charge_e": -1.32, "shift_from_the_mean_eV": -0.22}, {"is_this_atom's": true, "share": 0.25, "neighbours": "2 Zr at 2.04 to 2.16 Å and 1 Hf at 2.13 Å", "Bader_charge_e": -1.32, "shift_from_the_mean_eV": -0.22}]}, {"line": "Zr 3d", "atom": "Zr18", "which": "the Zr whose bonds the defect changes most, or one of several such, which is on or near a site of its own, 3.5 Å from the nearest part of the defect", "neighbours_in_r²SCAN": "8 O at 2.01 to 2.38 Å", "Bader_charge_in_r²SCAN_e": 2.69, "against": "the line of Zr in the perfect crystal", "shift_eV": {"r²SCAN": 0.03, "HSE06": 0.04, "PBEsol": 0.02}, "agreement_between_methods": "The three methods agree that it's within 0.1 eV of zero. They span 0.02 eV.", "parts_in_r²SCAN_eV": {"initial_state": 0.09, "screening": -0.06}, "alignment_and_images_included_in_r²SCAN_eV": -0.1, "reference_sites_in_r²SCAN": [{"neighbours": "7 O at 2.04 to 2.26 Å", "Bader_charge_e": 2.67}]}], "structure_in_r²SCAN": {"shape": "One La lies on a 7-fold site of Zr, with 8 O at 2.30 to 2.71 Å. One Si lies on a 7-fold site of Hf, with 4 O at 1.65 to 1.70 Å. Those two atoms are 3.53 Å apart. Of the host's other atoms, these have drawn together: O–Zr from 3.23 to 2.38 Å.", "largest_force_eV_per_Å": 0.03, "triplet_above_the_closed_shell_at_this_structure_and_k_point_eV": 4.56, "nearest_and_most_shifted_atoms": {"columns": "atom, x, y and z (Å from the defect's middle), Bader charge (e), and initial-state shift (eV; Hf 4f, O 1s, Si 2p and Zr 3d) from its own site in the perfect crystal, or for one of the defect's own atoms from its reference", "rows": ["La1 -0.005 1.241 1.254 +2.16 –", "Si2 0.005 -1.240 -1.254 +3.18 -0.37", "O3 0.928 -0.513 -0.091 -1.51 -0.04", "O4 -0.752 0.059 -1.989 -1.51 +0.31", "O5 0.887 -2.185 -2.350 -1.52 +0.18", "O6 -1.015 -2.207 -0.303 -1.51 +0.14", "O7 1.292 2.566 2.615 -1.33 -0.41", "O8 -2.034 0.339 0.439 -1.31 -0.21", "O9 -0.847 0.343 3.291 -1.31 -0.35", "O10 1.535 2.570 -0.093 -1.33 -0.24", "O11 -1.284 2.844 -0.090 -1.35 -0.46", "O12 -1.456 2.822 2.601 -1.33 -0.34", "O13 -1.672 -2.466 -2.724 -1.29 -0.59", "O14 1.570 -2.903 0.134 -1.29 -0.57", "O15 1.819 0.281 -2.558 -1.29 -0.44", "O16 1.747 -0.124 2.810 -1.36 +0.21", "Hf17 -2.524 -3.639 -1.321 +2.65 -0.35", "Zr18 0.004 1.297 -3.707 +2.69 +0.09", "Zr19 -2.814 -1.245 -3.856 +2.66 -0.38"]}, "references": {"Si_Hf(0)": "One Si lies between the sites, with 4 O at 1.62 to 1.71 Å and 1 Zr at 2.93 Å. A 7-fold site of Hf is empty, 1.30 Å from the Si."}, "primitive_cell_Å": ["0.0000 5.0511 0.0000", "-0.0077 0.0000 5.0781", "5.2654 0.0000 -0.0080"], "supercell_matrix": [[-2, 1, -1], [1, -2, -1], [-1, -2, 1]], "nearest_image_Å": 12.5}, "run_times": ["r²SCAN relaxation in VASP, with core levels and a triplet's single point, 2 runs (144 atoms): 950 to 1,009 s each on 16 vCPUs (AMD EPYC, Intel Xeon).", "r²SCAN relaxation of the perfect cell in VASP, with core levels (144 atoms): 748 s on 16 vCPUs (AMD EPYC).", "r²SCAN single point in VASP, and its Bader charges in critic2, 3 runs (144 atoms): 155 to 263 s each on 16 vCPUs (AMD EPYC, Intel Xeon).", "r²SCAN single points without a core hole and with each, in VASP, from a semilocal warm-up, 4 runs (144 atoms): 381 to 2,327 s each on 16 vCPUs (AMD EPYC, Intel Xeon).", "HSE06 single point without a core hole, in VASP, from a semilocal warm-up, 3 runs (144 atoms): 1,209 to 2,628 s each on 16 vCPUs (AMD EPYC, Intel Xeon).", "HSE06 single point with a core hole, in VASP, from a semilocal warm-up, 9 runs (144 atoms): 953 to 1,701 s each on 16 vCPUs (AMD EPYC, Intel Xeon).", "PBEsol single points without a core hole and with each, in VASP, from a semilocal warm-up, 4 runs (144 atoms): 263 to 1,016 s each on 16 vCPUs (AMD EPYC, Intel Xeon).", "PBEsol single point without a core hole, in VASP, from a semilocal warm-up (144 atoms): 122 s on 16 vCPUs (AMD EPYC)."]}